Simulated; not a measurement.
{"formula": "CaSnSeS", "space_group": "Pmm2", "property": "electric field gradients and quadrupole couplings", "method": {"name": "r²SCAN+rVV10", "program": "dft", "known_error": "In our tests on 74 crystals, 83 quadrupole couplings of various elements lay typically 10% from the measured ones, and within 25% four times in five, though small ones can be far off."}, "notes": ["The gradients are for atoms at rest. Vzz is the tensor's principal value of largest size. A coupling is the size of eQVzz/h, for the isotope's tabulated quadrupole moment Q (Stone, IAEA, INDC(NDS)-0833, 2021).", "Spin–orbit coupling is left out, which can move the gradients at and beside Sn. In our tests it moved some heavy elements' by next to nothing, and Bi's in Bi₂Se₃ by over half.", "The remaining notes are on the crystal's structure and ground state.", "With spin–orbit coupling a gap in r²SCAN+rVV10 is usually too narrow, so it needn't be nearer the real one than the gap without."], "caution": "The crystal's structure or ground state is in some doubt; see the notes after the results.", "structure": {"cell": {"a": 4.124, "b": 5.866, "c": 4.182}, "sites": [["Ca", "1a", 0, 0, 0], ["Sn", "1d", 0.5, 0.5, 0.4677], ["Se", "1c", 0.5, 0, 0.497], ["S", "1b", 0, 0.5, 0.033]], "relaxed_in": "r²SCAN+rVV10", "starting_structure": "a calculated one from the Alexandria database"}, "values": {"sites": {"Ca": {"Vzz_1e21_V_per_m2": 0.56, "asymmetry": 0.34, "isotope": "43Ca", "quadrupole_coupling_size_MHz": 0.553, "highest_NQR_line_MHz": 0.117}, "Sn": {"Vzz_1e21_V_per_m2": 1.48, "asymmetry": 0.4}, "Se": {"Vzz_1e21_V_per_m2": 14.5, "asymmetry": 0.1}, "S": {"Vzz_1e21_V_per_m2": -6.38, "asymmetry": 0.3, "Vzz_axis": "along b (towards a neighbouring Ca)", "isotope": "33S", "quadrupole_coupling_size_MHz": 10.7, "highest_NQR_line_MHz": 5.43}}}, "ground_state": {"method": "r²SCAN+rVV10", "program": "dft", "energy_above_hull_meV_per_atom": 82, "magnetic_order": "none"}, "notes_on_the_results": {"notes": ["By Löwdin's projections, S's p orbital along the axis of Vzz holds 1.73 electrons, and the two across it 1.51 each on average. These counts move charge from anions to cations, so they compare only between sites with like neighbours, and to about 0.03 electron. In our tests such counts followed large changes of a gradient, but not always those of about 10%.", "The remaining notes are on the crystal's structure and ground state.", "In r²SCAN+rVV10, a gap as narrow as this crystal's is often half the real one, or less."]}, "run_times": {"this_property": ["r²SCAN+rVV10 single point with electric field gradients (4 atoms, 392 k-points): 12 s on 4 vCPUs (AMD EPYC).", "r²SCAN+rVV10 single point (4 atoms, 392 k-points): 16 s on 4 vCPUs (AMD EPYC).", "Together these used 1.9 vCPU-minutes."]}}